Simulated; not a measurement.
{"formula": "Ag2ScInO4", "space_group": "P-3m1", "property": "Seebeck coefficient against doping and temperature", "of": {"carriers": "holes"}, "method": {"name": "Boltzmann equation at a constant relaxation time, on r²SCAN's bands with spin–orbit coupling", "program": "The DFT code and BoltzTraP2 26.3.1", "known_error": "In our only tests with gaps over 1 eV in r²SCAN, on three oxides and TiCoSb, whose gaps reach 2.2 eV, it fell short of all 14 measured coefficients, typically by a third. Our checks add no k-points between the lines that a note describes, so a value can occasionally be off by several times what they show, above all where many bands cross near an edge, as in a supercell."}, "notes": ["Each mass is that of one parabolic band with as many holes and the same conductivity or Seebeck coefficient.", "The values without an axis are for grains of all orientations side by side.", "While one sign of carrier conducts, the coefficient depends on how the relaxation time changes with energy, and not on its length. The second set of values has scattering in proportion to the density of states, which in doped crystals missed measurements by more, nearly always falling short, and sometimes had the wrong sign.", "Doping only moves the Fermi level in the static crystal's bands, which is crude at 10²¹ per cm³. Phonon drag and polarons are left out, and whether the crystal can be so doped or so heated isn't calculated.", "The remaining notes are on the crystal's structure and ground state.", "r²SCAN puts Cu's and Ag's filled d levels too high, so such a compound's gap is typically 0.8 to 1.5 eV too narrow, and can close."], "caution": "Some of these results are doubtful; see the notes after them.", "structure": {"cell": {"a": 3.243, "c": 12.524}, "sites": [["Ag", "2d", "1/3", "2/3", 0.246], ["Sc", "1a", 0, 0, 0], ["In", "1b", 0, 0, 0.5], ["O", "2d", "1/3", "2/3", 0.0805], ["O", "2d", "1/3", "2/3", 0.4126]], "relaxed_in": "r²SCAN", "starting_structure": "a calculated one from the Open Quantum Materials Database"}, "values": {"net_doping_per_cm3": [1e+18, 1e+19, 1e+20, 1e+21], "seebeck_coefficient_microvolt_per_K": {"300 K": [701, 503, 307, 129], "600 K": [785, 587, 389, 198], "900 K": [781, 629, 432, 236]}, "seebeck_coefficient_with_scattering_by_density_of_states_microvolt_per_K": {"300 K": [643, 445, 250, 88], "600 K": [754, 556, 360, 182], "900 K": [-75, 607, 428, 242]}, "seebeck_coefficient_by_axis_microvolt_per_K": {"a": {"300 K": [705, 506, 311, 135], "600 K": [793, 594, 397, 206], "900 K": [795, 637, 439, 243]}, "c": {"300 K": [689, 490, 294, 108], "600 K": [756, 557, 359, 164], "900 K": [712, 594, 396, 200]}}, "conductivity_over_relaxation_time_1e18_per_ohm_m_s": {"300 K": [0.024, 0.24, 2.4, 20], "600 K": [0.018, 0.18, 1.8, 17], "900 K": [0.016, 0.16, 1.6, 15]}, "conductivity_over_relaxation_time_by_axis_1e18_per_ohm_m_s": {"a": {"300 K": [0.028, 0.28, 2.7, 23], "600 K": [0.022, 0.22, 2.1, 20], "900 K": [0.02, 0.2, 2.0, 19]}, "c": {"300 K": [0.018, 0.18, 1.7, 13], "600 K": [0.011, 0.11, 1.1, 9.3], "900 K": [0.0088, 0.083, 0.82, 7.4]}}, "undoped_seebeck_coefficient_microvolt_per_K": {"900 K": -355}, "undoped_seebeck_coefficient_with_scattering_by_density_of_states_microvolt_per_K": {"900 K": -666}, "undoped_seebeck_coefficient_by_axis_microvolt_per_K": {"a": {"900 K": -302}, "c": {"900 K": -488}}, "undoped_conductivity_over_relaxation_time_1e18_per_ohm_m_s": {"900 K": 0.0064}, "undoped_conductivity_over_relaxation_time_by_axis_1e18_per_ohm_m_s": {"a": {"900 K": 0.0069}, "c": {"900 K": 0.0055}}, "undoped_carriers_of_each_sign_per_cm3": {"900 K": 8.6e+16}, "fermi_level_below_the_valence_band_top_eV": {"300 K": [-0.15, -0.09, -0.03, 0.05], "600 K": [-0.36, -0.24, -0.12, 0.01], "900 K": [-0.58, -0.41, -0.23, -0.03]}, "conductivity_mass_in_electron_masses": {"300 K": [1.2, 1.2, 1.2, 1.4], "600 K": [1.6, 1.6, 1.6, 1.7], "900 K": [1.8, 1.8, 1.8, 1.9]}, "seebeck_mass_in_electron_masses": {"300 K": [5.0, 5.0, 5.0, 5.0], "600 K": [4.8, 4.8, 4.8, 4.7], "900 K": [4.4, 4.4, 4.4, 4.4]}, "highest_power_factor_over_relaxation_time_1e10_W_per_m_K2_s": {"300 K": 35, "600 K": 65, "900 K": 84}, "doping_at_that_power_factor_per_cm3": {"300 K": 6e+20, "600 K": 1e+21, "900 K": 1e+21}, "seebeck_coefficient_at_that_power_factor_microvolt_per_K": {"300 K": 164, "600 K": 198, "900 K": 236}, "gap_of_these_bands_eV": 1.25}, "ground_state": {"method": "r²SCAN", "program": "dft", "energy_above_hull_meV_per_atom": 3, "magnetic_order": "none"}, "notes_on_the_results": {"notes": ["The undoped crystal's own electrons and holes change the coefficient by 10 μV/K or more up to 10¹⁸ per cm³ at 900 K, and the second set's often at heavier doping and lower temperature too. Those values hang on the gap, and on giving electrons and holes the same relaxation time. r²SCAN usually makes a gap too narrow. HSE06 gives these bands a gap of 2.16 eV.", "The bands have a gap of 1.25 eV, against a gap of 1.26 eV without spin–orbit coupling.", "The sums count the calculated bands' states within 1.2 eV of the band edges, with BoltzTraP2's limit on the Fermi function's argument (fd._FD_XMAX) set to 60. For the second set, our script finds the mean squared velocity at each energy in bins of 0.005 meV, on up to eight randomly shifted k-meshes.", "BoltzTraP2 interpolated the bands from 681 k-points that symmetry leaves distinct, and misses further points near the edges by about 1 meV. The crystal's lattice planes lie up to 12.5 Å apart, so each k-point near a band edge was put on a line of 12 across the zone, at right angles to those planes. As a check, the sums were repeated with lines of half as many, and with a Fourier series that is smoother from one line to the next, each time with other random shifts. That changes the given tables of Seebeck coefficients and conductivities by 1% or less, with a coefficient's size taken as at least 86 μV/K and at most 500.", "The undoped values hang on the gap, and the coefficient above all on the assumption that electrons and holes have the same relaxation time. At 900 K they hold only for a perfect crystal, since a real one's defects can outnumber so few carriers. At 300 and 600 K so few carriers cross the gap that they aren't given.", "The highest power factor is sought among the dopings of 10¹⁷ to 10²¹ per cm³ that give the coefficient the carriers' own sign, and leave the Fermi level within 0.5 eV of the gap. At 600 and 900 K it is still rising at one of those limits."]}, "run_times": {"this_property": ["r²SCAN+SOC single point with band energies, 3 runs (8 atoms, 98 k-points): from 4 s (bands at 50 k-points) to 15 s (bands at 167 k-points) on 16 vCPUs, summing to 28 s.", "r²SCAN+SOC single point with band energies, 2 runs (8 atoms, 98 k-points, bands at 162 k-points): 29 s to 1.7 min each on 4 vCPUs (Intel Xeon).", "BoltzTraP2, band interpolation and Boltzmann transport, 3 runs (8 atoms, 5 bands): from 16 s (681 irreducible k-points) to 24 s (522 irreducible k-points) on 4 vCPUs (AMD EPYC), summing to 63 s.", "Together these used 20 vCPU-minutes."]}}